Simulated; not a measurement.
{"material": "amorphous SiO₂/largely crystalline HfO₂ with an oxide layer of 50% Ce and 50% Gd", "family": "dipole layers between amorphous silica and largely crystalline hafnia", "design": {"dopant": "Ce", "codopant": "Gd", "share": 50}, "added_cations_1e14_per_cm2": {"Ce": 3.63, "Gd": 3.63}, "method": "Learned potentials made this structure. NEP89 quenched the two films, and PET-MAD relaxed them, and then, with every mass set to 25 u, melted the middle of the stack at 5000 K, held it at 3200 K for 4.5 ps, cooled it to 1400 K in 9 ps and then to 100 K, and relaxed it. r²SCAN in VASP at 420 eV (PAW, Γ point, dipole correction) then relaxed it for up to 12 steps, towards 0.12 eV/Å. Atoms tagged 0 stayed where the potentials put them, and those tagged 2 moved as one body. A threshold shift is the vacuum step of a blank, which is the same stack with a layer of HfO₂, less this stack's. The learned potential is poor for open 4f shells, so it melted Y in place of Gd, and only the DFT relaxation tells the two apart. There Gd is trivalent, with its 4f electrons held in the core, so their levels are left out of the gap. Our DFT code has no PAW file of Eu, Gd or Yb with 4f in the core, so VASP calculated these cells. The undoped ones are our DFT code's.", "check_against_measurements": "This method missed its check: for six elements, differences between mean shifts were 0.32 V off, where 0.25 was allowed and predicting no change gives 0.44. That supports a large change's direction, and not its size. The other quantities are unchecked. No measured shift was compared for Ce. Measured with Gd alone, in other stacks: about −0.35 V from a cap of unknown dose, though +0.11 V without the gate's silicon overlayer (Caraveo-Frescas et al., Applied Physics Letters, 2012).", "limits": "There is no silicon channel, gate metal or fixed charge, and the layer was put at the interface by hand. The potentials have no explicit long-range electrostatics. PET-MAD's energies favour large dipoles more than r²SCAN's do, so it probably exaggerates differences between layers. The slab's free faces can set its gap. The melt's height is fixed by an assumed volume for each oxide, which the added thickness mostly repeats.", "note": "This is one small glass. Its step scatters from glass to glass by 0.6 to 1.2 V, depending on the layer, so only the mean of many is a prediction. A state's shares are of its weight inside VASP's PAW spheres, and another division would give other shares.", "zero_of_the_shifts": "The blank only adds HfO₂ to HfO₂, which should shift nothing, yet its vacuum step lies 0.26 ± 0.05 V from that of the stack with no layer, for an unknown cause. So the zero of these shifts is unsure by about that much, and those from the blank were mostly more negative than the measured ones.", "threshold_shift_of_all_cells_V": {"mean": -0.372, "standard_error": 0.061, "cells": 125, "mean_from_the_stack_with_no_layer": -0.116}, "r2SCAN": {"vacuum_step_hafnia_less_silica_eV": -1.665, "slab_gap_eV": 1.657, "highest_filled_state_shares": {"O": 0.94, "Si": 0.0, "Hf": 0.03, "Ce": 0.01, "Gd": 0.01}, "lowest_empty_state_shares": {"O": 0.01, "Si": 0.0, "Hf": 0.0, "Ce": 0.99, "Gd": 0.0}, "threshold_shift_V": 0.072, "largest_force_left_eV_per_angstrom": 0.122, "dopants": {"Ce": {"effective_coordination_number": 5.08, "oxygen_bond_angstrom": 2.244, "share_of_its_oxygens_on_Si": 0.42, "share_of_its_oxygens_on_Hf": 0.42}, "Gd": {"effective_coordination_number": 5.38, "oxygen_bond_angstrom": 2.281, "share_of_its_oxygens_on_Si": 0.32, "share_of_its_oxygens_on_Hf": 0.68}}, "Si_O_Si_bridges": 42, "oxygens_on_one_Si": 12, "O_O_bonds": 0}, "structure_from_the_learned_potentials": {"cell_angstrom": [10.5, 10.5, 29.0], "elements": "O O O Si O Si O Si O O O Si Si O Si O Si O O Si O O O Si Si O O O Si Si O Si O Si O Si O Si O Si O O Si O Si O O O O Si O O O O O O O O O O Si O Si O Si O O O O O Si O O O O O Hf O Hf Hf Hf Hf O O O O Hf O O Hf O O Hf O O Hf O O Hf O O O Hf O O O O Hf O Hf Hf O O O Hf O Hf O Hf O Hf O O Hf O O O O O O O O O O Hf Hf O Hf O Hf O O Hf O Ce Ce O Ce O O O O O O O O Gd Gd O O Ce Gd Gd O O O", "tags": "0001011001011100000101101101110001101010100110110100101011000011010100011111211122112121222222122211211121212212221112121112222121121121221221121111111111111111111111", "positions_angstrom": [[5.747, 2.725, 7.49], [1.735, 3.892, 5.522], [0.318, 4.396, 7.668], [6.303, 3.012, 9.003], [6.294, 5.914, 7.35], [5.303, 3.541, 11.752], [1.174, 3.624, 9.97], [0.259, 4.372, 6.041], [9.318, 0.576, 5.26], [2.005, 4.68, 16.258], [5.131, 6.697, 5.254], [9.857, 8.853, 11.313], [0.481, 4.91, 9.216], [0.158, 2.356, 12.132], [8.843, 1.992, 5.92], [10.344, 5.91, 5.638], [7.461, 5.685, 8.452], [9.013, 8.357, 5.9], [1.593, 8.544, 7.624], [6.827, 8.665, 10.816], [6.5, 4.325, 5.299], [5.706, 8.816, 9.628], [5.572, 1.892, 11.97], [5.953, 2.95, 5.901], [1.585, 7.93, 9.166], [6.702, 7.641, 12.071], [3.918, 0.04, 8.487], [9.672, 5.25, 10.121], [9.727, 6.995, 13.983], [4.282, 8.937, 8.85], [9.634, 3.344, 5.43], [9.035, 6.769, 6.102], [1.346, 0.962, 8.292], [0.871, 2.172, 10.665], [6.597, 10.123, 11.566], [6.416, 5.857, 5.721], [0.502, 8.615, 10.185], [2.049, 9.017, 6.141], [6.907, 1.678, 9.752], [10.226, 0.905, 8.323], [7.097, 6.453, 9.806], [4.352, 7.884, 7.593], [3.193, 3.701, 6.25], [1.374, 6.31, 9.153], [1.012, 6.098, 16.19], [0.735, 9.336, 5.284], [3.049, 8.367, 9.758], [6.563, 4.408, 12.209], [9.304, 1.963, 7.489], [6.896, 1.175, 11.311], [8.743, 6.346, 7.674], [9.842, 10.011, 7.596], [2.23, 1.383, 11.006], [4.4, 3.028, 5.337], [8.649, 7.777, 14.895], [3.531, 5.275, 6.731], [5.199, 3.61, 10.09], [2.117, 10.13, 16.326], [7.236, 1.981, 5.585], [2.794, 10.474, 6.249], [9.833, 9.723, 5.996], [7.792, 6.409, 5.146], [9.635, 1.238, 12.731], [8.172, 1.65, 12.145], [3.943, 6.858, 6.357], [10.123, 1.342, 9.883], [7.516, 4.09, 8.769], [8.45, 8.73, 10.476], [2.828, 7.73, 5.544], [3.059, 2.506, 7.372], [2.815, 0.906, 7.602], [9.995, 10.215, 12.179], [7.403, 0.048, 14.464], [7.369, 5.41, 17.997], [2.223, 7.764, 20.101], [3.751, 5.184, 18.647], [0.426, 5.648, 23.423], [8.924, 5.587, 13.64], [2.223, 3.946, 18.267], [0.435, 1.495, 19.756], [2.177, 8.312, 22.318], [7.424, 5.649, 23.423], [9.223, 2.798, 20.163], [2.19, 2.763, 20.131], [7.426, 6.901, 21.84], [5.728, 8.1, 20.168], [9.175, 8.312, 22.321], [0.609, 2.531, 17.923], [7.423, 4.177, 22.035], [5.672, 3.061, 22.325], [0.424, 9.427, 22.036], [9.173, 4.501, 23.85], [7.426, 0.396, 23.429], [7.423, 1.65, 21.848], [1.971, 0.203, 19.419], [0.425, 0.396, 23.43], [5.68, 9.749, 23.851], [2.175, 4.499, 23.853], [4.081, 0.314, 15.782], [5.587, 2.8, 20.149], [7.428, 9.43, 22.032], [4.102, 8.019, 18.198], [7.468, 6.738, 19.67], [9.241, 0.329, 19.736], [5.67, 1.693, 23.802], [8.393, 3.498, 15.989], [2.173, 6.941, 23.791], [0.275, 6.934, 19.748], [5.675, 6.944, 23.793], [3.924, 5.648, 23.421], [5.66, 4.151, 18.431], [3.921, 4.175, 22.033], [9.173, 9.748, 23.854], [9.176, 1.691, 23.802], [2.275, 8.976, 17.972], [9.069, 8.152, 20.209], [5.702, 9.361, 18.374], [2.172, 1.689, 23.804], [9.012, 9.462, 18.293], [5.672, 4.503, 23.847], [3.881, 1.37, 19.597], [5.537, 4.517, 16.407], [7.275, 0.216, 18.044], [2.173, 3.058, 22.328], [0.424, 6.9, 21.838], [3.925, 6.901, 21.838], [2.177, 9.746, 23.848], [5.802, 5.562, 19.945], [9.177, 6.942, 23.795], [7.441, 8.129, 18.128], [4.304, 10.103, 13.927], [0.425, 1.648, 21.846], [1.002, 5.181, 19.125], [6.07, 6.797, 14.903], [9.173, 3.061, 22.327], [4.105, 6.788, 19.766], [3.922, 1.65, 21.846], [5.678, 8.312, 22.319], [9.144, 5.675, 19.847], [3.927, 0.396, 23.429], [3.929, 9.428, 22.035], [10.053, 5.709, 16.819], [7.354, 1.487, 19.724], [0.425, 4.176, 22.036], [6.408, 8.77, 14.243], [8.143, 5.74, 11.56], [5.624, 0.279, 19.92], [7.614, 1.482, 15.979], [1.867, 7.236, 16.944], [4.036, 0.058, 17.967], [5.589, 9.484, 16.249], [0.301, 8.54, 18.416], [5.329, 1.893, 15.574], [4.062, 3.601, 12.81], [0.675, 6.637, 14.648], [9.584, 0.223, 16.858], [3.461, 1.282, 12.722], [4.012, 3.686, 15.162], [9.776, 1.354, 14.323], [2.739, 1.826, 14.82], [7.533, 5.574, 15.725], [9.268, 4.146, 18.268], [0.722, 1.278, 15.914], [9.886, 7.623, 12.432], [7.28, 2.787, 18.222], [3.913, 2.716, 18.037]]}, "structure_after_r2SCAN": {"cell_angstrom": [10.5, 10.5, 29.0], "elements": "O O O Si O Si O Si O O O Si Si O Si O Si O O Si O O O Si Si O O O Si Si O Si O Si O Si O Si O Si O O Si O Si O O O O Si O O O O O O O O O O Si O Si O Si O O O O O Si O O O O O Hf O Hf Hf Hf Hf O O O O Hf O O Hf O O Hf O O Hf O O Hf O O O Hf O O O O Hf O Hf Hf O O O Hf O Hf O Hf O Hf O O Hf O O O O O O O O O O Hf Hf O Hf O Hf O O Hf O Ce Ce O Ce O O O O O O O O Gd Gd O O Ce Gd Gd O O O", "tags": "0001011001011100000101101101110001101010100110110100101011000011010100011111211122112121222222122211211121212212221112121112222121121121221221121111111111111111111111", "positions_angstrom": [[5.747, 2.725, 7.49], [1.735, 3.892, 5.522], [0.318, 4.396, 7.668], [6.283, 3.043, 8.981], [6.294, 5.914, 7.35], [5.249, 3.656, 11.709], [1.146, 3.686, 9.969], [0.259, 4.372, 6.041], [9.318, 0.576, 5.26], [1.769, 4.86, 16.077], [5.131, 6.697, 5.254], [9.797, 8.949, 11.207], [0.45, 4.952, 9.2], [0.243, 2.339, 12.101], [8.843, 1.992, 5.92], [10.344, 5.91, 5.638], [7.461, 5.685, 8.452], [9.013, 8.357, 5.9], [1.593, 8.544, 7.624], [6.813, 8.783, 10.744], [6.5, 4.325, 5.299], [5.702, 8.862, 9.572], [5.556, 2.016, 11.948], [5.953, 2.95, 5.901], [1.574, 7.957, 9.164], [6.71, 7.744, 11.981], [3.918, 0.04, 8.487], [9.616, 5.291, 10.07], [9.59, 7.161, 13.861], [4.264, 8.944, 8.832], [9.634, 3.344, 5.43], [9.035, 6.769, 6.102], [1.346, 0.962, 8.292], [0.875, 2.204, 10.587], [6.518, 10.21, 11.537], [6.416, 5.857, 5.721], [0.485, 8.695, 10.139], [2.049, 9.017, 6.141], [6.822, 1.679, 9.694], [10.226, 0.905, 8.323], [7.069, 6.482, 9.777], [4.352, 7.884, 7.593], [3.193, 3.701, 6.25], [1.34, 6.345, 9.161], [0.83, 6.294, 16.033], [0.735, 9.336, 5.284], [3.046, 8.364, 9.759], [6.47, 4.524, 12.258], [9.304, 1.963, 7.489], [6.838, 1.257, 11.264], [8.743, 6.346, 7.674], [9.842, 10.011, 7.596], [2.239, 1.396, 10.792], [4.4, 3.028, 5.337], [8.457, 7.948, 14.693], [3.531, 5.275, 6.731], [5.204, 3.702, 10.05], [1.925, 10.27, 16.111], [7.236, 1.981, 5.585], [2.794, 10.474, 6.249], [9.833, 9.723, 5.996], [7.792, 6.409, 5.146], [9.581, 1.318, 12.623], [8.172, 1.782, 11.962], [3.943, 6.858, 6.357], [10.1, 1.376, 9.866], [7.516, 4.09, 8.769], [8.405, 8.913, 10.343], [2.828, 7.73, 5.544], [3.059, 2.506, 7.372], [2.815, 0.906, 7.602], [9.928, 10.28, 12.124], [7.198, 0.252, 14.249], [7.125, 5.626, 17.773], [1.99, 8.0, 19.837], [3.533, 5.383, 18.416], [0.181, 5.878, 23.145], [8.861, 5.7, 13.573], [2.002, 4.15, 18.086], [0.196, 1.694, 19.521], [1.932, 8.542, 22.04], [7.18, 5.878, 23.145], [8.985, 3.007, 19.921], [1.961, 2.988, 19.887], [7.182, 7.13, 21.561], [5.487, 8.319, 19.916], [8.93, 8.541, 22.043], [0.388, 2.749, 17.726], [7.179, 4.406, 21.757], [5.427, 3.291, 22.047], [0.18, 9.657, 21.757], [8.929, 4.73, 23.572], [7.182, 0.626, 23.151], [7.178, 1.88, 21.569], [1.746, 0.439, 19.18], [0.18, 0.625, 23.151], [5.435, 9.979, 23.572], [1.93, 4.728, 23.575], [3.892, 0.45, 15.601], [5.335, 3.027, 19.887], [7.183, 9.659, 21.754], [3.889, 8.243, 17.964], [7.231, 6.957, 19.418], [9.018, 0.553, 19.5], [5.425, 1.922, 23.524], [8.197, 3.69, 15.771], [1.928, 7.17, 23.513], [0.044, 7.162, 19.48], [5.43, 7.173, 23.515], [3.679, 5.878, 23.143], [5.443, 4.37, 18.21], [3.677, 4.405, 21.755], [8.928, 9.977, 23.575], [8.932, 1.92, 23.524], [2.054, 9.174, 17.777], [8.83, 8.384, 19.942], [5.482, 9.574, 18.165], [1.928, 1.918, 23.526], [8.774, 9.666, 18.08], [5.428, 4.732, 23.569], [3.662, 1.596, 19.351], [5.362, 4.662, 16.186], [7.056, 0.419, 17.84], [1.928, 3.288, 22.05], [0.18, 7.13, 21.56], [3.68, 7.131, 21.56], [1.933, 9.976, 23.57], [5.564, 5.799, 19.698], [8.933, 7.171, 23.517], [7.206, 8.345, 17.894], [4.146, 10.177, 13.767], [0.18, 1.878, 21.568], [0.784, 5.413, 18.894], [5.858, 6.934, 14.66], [8.928, 3.29, 22.049], [3.869, 7.001, 19.506], [3.677, 1.879, 21.568], [5.433, 8.542, 22.041], [8.918, 5.926, 19.594], [3.682, 0.625, 23.15], [3.685, 9.658, 21.757], [9.84, 5.96, 16.61], [7.132, 1.699, 19.476], [0.18, 4.405, 21.758], [6.206, 8.926, 14.06], [8.084, 5.806, 11.525], [5.394, 0.512, 19.688], [7.409, 1.652, 15.762], [1.681, 7.4, 16.831], [3.82, 0.271, 17.75], [5.416, 9.669, 16.064], [0.071, 8.782, 18.173], [5.125, 2.027, 15.351], [3.933, 3.716, 12.656], [0.556, 6.881, 14.502], [9.357, 0.446, 16.677], [3.373, 1.384, 12.577], [3.768, 3.852, 14.99], [9.567, 1.507, 14.204], [2.577, 1.936, 14.642], [7.311, 5.716, 15.505], [9.056, 4.348, 18.036], [0.558, 1.489, 15.76], [9.757, 7.699, 12.286], [7.042, 3.0, 17.994], [3.666, 2.922, 17.772]]}, "run_times": ["melt and quench of 2 cells with the learned potential PET-MAD, 64 runs (166 atoms): 2,301 to 6,951 s each on 4 vCPUs (AMD EPYC, Intel Xeon).", "r²SCAN relaxation in VASP, 128 runs (166 atoms): 1,410 to 22,341 s each on 16 vCPUs (AMD EPYC, Intel Xeon).", "HSE06 single point in VASP, 4 runs (166 atoms): 1,555 to 2,785 s each on 16 vCPUs (AMD EPYC, Intel Xeon)."]}